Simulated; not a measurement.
{"material": "amorphous SiO₂/largely crystalline HfO₂ with an oxide layer of 75% Sc and 25% Ta", "family": "dipole layers between amorphous silica and largely crystalline hafnia", "design": {"dopant": "Ta", "codopant": "Sc", "share": 75}, "added_cations_1e14_per_cm2": {"Sc": 5.44, "Ta": 1.81}, "method": "Learned potentials made this structure. NEP89 quenched the two films, and PET-MAD relaxed them, and then, with every mass set to 25 u, melted the middle of the stack at 5000 K, held it at 3200 K for 4.5 ps, cooled it to 1400 K in 9 ps and then to 100 K, and relaxed it. r²SCAN at 500 eV (PAW, Γ point, dipole correction) then relaxed it for up to 12 steps, towards 0.12 eV/Å. Atoms tagged 0 stayed where the potentials put them, and those tagged 2 moved as one body. The undoped stacks' and crystalline oxides' values were calculated beforehand in the DFT code, with the same PAW files. A threshold shift is the vacuum step of a blank, which is the same stack with a layer of HfO₂, less this stack's.", "check_against_measurements": "This method missed its check: for six elements, differences between mean shifts were 0.32 V off, where 0.25 was allowed and predicting no change gives 0.44. That supports a large change's direction, and not its size. The other quantities are unchecked. Measured with Sc alone, in other stacks: −0.05 V for a whole film of its oxide, with fixed charge taken out (Adachi et al., ECS Transactions 11(4), 157, 2007).", "limits": "There is no silicon channel, gate metal or fixed charge, and the layer was put at the interface by hand. The potentials have no explicit long-range electrostatics. PET-MAD's energies favour large dipoles more than r²SCAN's do, so it probably exaggerates differences between layers. The slab's free faces can set its gap. The melt's height is fixed by an assumed volume for each oxide, which the added thickness mostly repeats.", "note": "This is one small glass. Its step scatters from glass to glass by 0.6 to 1.2 V, depending on the layer, so only the mean of many is a prediction. A state's shares are as the DFT code divides it among the atoms, and another division would give other shares.", "zero_of_the_shifts": "The blank only adds HfO₂ to HfO₂, which should shift nothing, yet its vacuum step lies 0.26 ± 0.05 V from that of the stack with no layer, for an unknown cause. So the zero of these shifts is unsure by about that much, and those from the blank were mostly more negative than the measured ones. This layer's mean shift is negative from the blank and positive from the stack with no layer, so the calculation doesn't show which way it moves a threshold.", "threshold_shift_of_all_cells_V": {"mean": -0.131, "standard_error": 0.081, "cells": 126, "mean_from_the_stack_with_no_layer": 0.129}, "r2SCAN": {"vacuum_step_hafnia_less_silica_eV": -1.748, "slab_gap_eV": 4.272, "highest_filled_state_shares": {"Si": 0.0, "O": 0.95, "Hf": 0.03, "Ta": 0.0, "Sc": 0.02}, "lowest_empty_state_shares": {"Si": 0.0, "O": 0.36, "Hf": 0.36, "Ta": 0.01, "Sc": 0.27}, "threshold_shift_V": -0.557, "largest_force_left_eV_per_angstrom": 0.041, "dopants": {"Sc": {"effective_coordination_number": 5.06, "oxygen_bond_angstrom": 2.084, "share_of_its_oxygens_on_Si": 0.26, "share_of_its_oxygens_on_Hf": 0.74}, "Ta": {"effective_coordination_number": 4.15, "oxygen_bond_angstrom": 1.886, "share_of_its_oxygens_on_Si": 0.38, "share_of_its_oxygens_on_Hf": 0.5}}, "Si_O_Si_bridges": 43, "oxygens_on_one_Si": 10, "O_O_bonds": 0}, "structure_from_the_learned_potentials": {"cell_angstrom": [10.5, 10.5, 29.0], "elements": "Si O Si Si Si O O Si O O Si O O O O O Si O Si O O O O Si O Si Si O O O O Si O O O Si Si Si O O O Si Si Si Si O Si O O O O O O Si O O Si O O O O O O O O O Si O O Si O O Hf Hf O O O O Hf O Hf O O O O O O O Hf O O O O Hf Hf O O O Hf Hf O O Hf Hf O O O Hf O O O O O O O Hf Hf O Hf O O O O O O O O Hf O Hf O Hf Hf O O Hf O Hf O Hf O Hf Hf O O O Ta Sc Ta O O O O O O Sc O O Sc O O O Sc Sc O Sc", "tags": "0001010000011000011101010110001101000011101101101010110000110100111010112122212111221112112122221221222122112211222122111122111212112112212211111111111111111111111111", "positions_angstrom": [[4.517, 4.554, 6.217], [3.075, 4.313, 6.911], [4.161, 9.939, 6.234], [7.221, 8.381, 12.568], [8.043, 7.101, 6.3], [4.382, 0.619, 10.225], [4.951, 3.144, 5.561], [3.866, 0.668, 8.715], [1.1, 3.578, 8.577], [8.564, 9.489, 8.666], [5.426, 1.963, 6.578], [9.339, 0.747, 10.69], [1.873, 1.895, 14.687], [9.339, 2.092, 8.306], [1.422, 2.11, 6.47], [8.844, 5.83, 5.704], [1.598, 0.598, 7.051], [8.045, 7.551, 13.793], [4.333, 1.465, 11.582], [7.765, 9.103, 11.23], [9.036, 8.365, 6.362], [3.365, 5.684, 15.765], [6.899, 2.22, 7.143], [7.423, 7.377, 15.406], [2.257, 0.732, 8.529], [4.989, 6.698, 11.136], [8.962, 9.713, 10.278], [7.51, 6.721, 7.798], [4.508, 1.939, 7.932], [8.569, 0.456, 6.409], [1.716, 9.146, 12.245], [0.152, 8.739, 12.343], [5.689, 4.797, 7.324], [2.744, 7.385, 13.761], [2.621, 10.382, 6.015], [6.006, 6.187, 8.096], [9.541, 4.578, 6.419], [8.461, 1.982, 6.924], [3.785, 7.799, 11.218], [5.577, 6.245, 9.683], [6.701, 9.536, 13.583], [9.264, 9.726, 7.198], [4.339, 4.051, 12.663], [3.107, 8.427, 12.572], [1.624, 3.633, 7.024], [2.859, 1.267, 12.223], [9.556, 2.127, 11.555], [5.227, 0.574, 5.763], [6.194, 7.274, 12.045], [0.638, 4.596, 6.16], [8.918, 4.666, 13.851], [5.017, 7.252, 7.376], [9.819, 9.696, 13.35], [5.323, 10.398, 13.761], [9.304, 4.631, 8.053], [4.519, 5.859, 5.226], [5.155, 7.275, 5.749], [0.322, 10.137, 7.243], [0.458, 2.207, 12.44], [5.48, 1.05, 12.622], [6.736, 7.377, 5.365], [6.856, 3.478, 16.25], [4.384, 8.617, 5.328], [4.37, 9.854, 7.874], [7.463, 8.844, 16.11], [9.762, 3.38, 10.507], [1.919, 2.218, 13.102], [8.979, 3.137, 5.902], [4.14, 9.453, 13.236], [10.008, 3.449, 8.938], [4.54, 3.052, 11.396], [5.465, 3.92, 13.831], [3.687, 2.813, 22.254], [2.099, 3.978, 15.648], [8.93, 1.402, 21.768], [3.689, 1.44, 23.728], [1.94, 3.93, 21.951], [0.281, 7.814, 20.052], [0.188, 2.816, 22.249], [5.371, 10.283, 17.989], [5.365, 1.025, 19.736], [7.411, 5.395, 19.368], [5.436, 1.402, 21.768], [3.685, 6.7, 23.699], [3.806, 3.274, 16.378], [8.969, 8.135, 18.208], [7.125, 2.554, 20.098], [1.942, 9.187, 21.94], [5.408, 6.399, 19.584], [0.643, 7.982, 15.891], [7.188, 4.261, 23.772], [3.568, 8.64, 16.195], [3.684, 4.258, 23.774], [0.191, 8.07, 22.22], [5.436, 5.408, 23.337], [8.936, 3.928, 21.957], [10.453, 10.499, 19.313], [3.693, 9.496, 23.758], [8.94, 0.146, 23.345], [0.365, 8.866, 17.804], [5.435, 3.928, 21.962], [0.19, 4.261, 23.766], [7.19, 8.067, 22.224], [3.705, 3.673, 18.46], [0.187, 6.7, 23.692], [5.433, 6.655, 21.746], [3.749, 2.484, 20.14], [9.007, 6.727, 19.678], [5.445, 9.185, 21.942], [1.94, 6.66, 21.741], [1.998, 4.684, 17.799], [7.163, 7.805, 20.089], [7.185, 1.442, 23.729], [0.192, 9.498, 23.758], [0.19, 1.442, 23.719], [8.763, 1.197, 19.54], [3.692, 8.068, 22.221], [7.185, 6.701, 23.7], [7.065, 3.719, 18.323], [2.029, 10.169, 17.875], [0.473, 3.023, 16.444], [0.916, 5.518, 14.993], [8.932, 6.657, 21.742], [7.194, 9.497, 23.763], [7.149, 10.431, 20.002], [3.742, 7.769, 20.021], [3.622, 10.405, 19.85], [1.939, 5.408, 23.33], [7.906, 0.488, 17.744], [7.185, 2.814, 22.255], [0.231, 2.448, 20.125], [7.108, 9.12, 18.337], [8.937, 5.408, 23.332], [3.669, 5.236, 19.789], [10.304, 10.384, 16.415], [5.443, 0.146, 23.346], [1.943, 1.404, 21.766], [0.339, 3.584, 18.412], [8.94, 9.185, 21.94], [1.943, 0.146, 23.344], [6.104, 6.527, 15.414], [1.805, 0.866, 19.727], [3.753, 8.952, 18.278], [2.046, 7.566, 17.97], [5.478, 2.351, 18.196], [4.342, 5.48, 11.965], [9.795, 6.168, 14.332], [8.817, 10.175, 15.025], [2.429, 7.343, 15.621], [10.465, 7.177, 12.843], [5.131, 0.51, 15.202], [10.441, 5.342, 19.295], [8.925, 2.909, 18.275], [2.789, 3.693, 13.296], [5.343, 4.943, 17.976], [7.541, 3.114, 14.074], [7.81, 1.336, 15.013], [1.994, 2.174, 18.249], [5.258, 4.79, 15.815], [10.209, 8.805, 10.761], [8.286, 2.372, 12.465], [5.5, 7.76, 18.122], [1.939, 6.387, 19.616], [6.365, 1.276, 16.504], [8.736, 6.524, 15.902], [1.308, 1.114, 16.463]]}, "structure_after_r2SCAN": {"cell_angstrom": [10.5, 10.5, 29.0], "elements": "Si O Si Si Si O O Si O O Si O O O O O Si O Si O O O O Si O Si Si O O O O Si O O O Si Si Si O O O Si Si Si Si O Si O O O O O O Si O O Si O O O O O O O O O Si O O Si O O Hf Hf O O O O Hf O Hf O O O O O O O Hf O O O O Hf Hf O O O Hf Hf O O Hf Hf O O O Hf O O O O O O O Hf Hf O Hf O O O O O O O O Hf O Hf O Hf Hf O O Hf O Hf O Hf O Hf Hf O O O Ta Sc Ta O O O O O O Sc O O Sc O O O Sc Sc O Sc", "tags": "0001010000011000011101010110001101000011101101101010110000110100111010112122212111221112112122221221222122112211222122111122111212112112212211111111111111111111111111", "positions_angstrom": [[4.517, 4.554, 6.217], [3.075, 4.313, 6.911], [4.161, 9.939, 6.234], [7.256, 8.286, 12.488], [8.043, 7.101, 6.3], [4.501, 0.528, 10.167], [4.951, 3.144, 5.561], [3.866, 0.668, 8.715], [1.1, 3.578, 8.577], [8.564, 9.489, 8.666], [5.426, 1.963, 6.578], [9.469, 0.664, 10.628], [2.003, 1.709, 14.519], [9.339, 2.092, 8.306], [1.422, 2.11, 6.47], [8.844, 5.83, 5.704], [1.598, 0.598, 7.051], [8.114, 7.408, 13.649], [4.433, 1.388, 11.504], [7.786, 9.076, 11.19], [9.036, 8.365, 6.362], [3.451, 5.458, 15.593], [6.899, 2.22, 7.143], [7.502, 7.158, 15.233], [2.257, 0.732, 8.529], [5.0, 6.622, 11.084], [9.0, 9.656, 10.247], [7.51, 6.721, 7.798], [4.508, 1.939, 7.932], [8.569, 0.456, 6.409], [1.734, 9.052, 12.138], [0.187, 8.586, 12.228], [5.689, 4.797, 7.324], [2.81, 7.23, 13.584], [2.621, 10.382, 6.015], [6.006, 6.187, 8.096], [9.541, 4.578, 6.419], [8.461, 1.982, 6.924], [3.798, 7.714, 11.086], [5.601, 6.156, 9.662], [6.702, 9.384, 13.539], [9.264, 9.726, 7.198], [4.411, 3.953, 12.558], [3.126, 8.332, 12.438], [1.624, 3.633, 7.024], [2.919, 1.181, 12.04], [9.616, 2.046, 11.489], [5.227, 0.574, 5.763], [6.208, 7.206, 11.971], [0.638, 4.596, 6.16], [8.99, 4.505, 13.69], [5.017, 7.252, 7.376], [9.853, 9.534, 13.237], [5.337, 10.267, 13.664], [9.304, 4.631, 8.053], [4.519, 5.859, 5.226], [5.155, 7.275, 5.749], [0.322, 10.137, 7.243], [0.516, 2.139, 12.364], [5.542, 0.958, 12.575], [6.736, 7.377, 5.365], [6.951, 3.248, 16.095], [4.384, 8.617, 5.328], [4.37, 9.854, 7.874], [7.538, 8.609, 15.97], [9.766, 3.353, 10.505], [2.0, 2.103, 12.956], [8.979, 3.137, 5.902], [4.14, 9.374, 13.094], [10.008, 3.449, 8.938], [4.644, 2.97, 11.289], [5.543, 3.776, 13.707], [3.79, 2.419, 22.048], [2.186, 3.753, 15.502], [9.033, 1.008, 21.563], [3.792, 1.047, 23.522], [2.043, 3.537, 21.746], [0.397, 7.465, 19.852], [0.291, 2.422, 22.043], [5.479, 9.979, 17.792], [5.475, 0.692, 19.531], [7.532, 5.086, 19.156], [5.539, 1.008, 21.562], [3.788, 6.306, 23.493], [3.907, 3.049, 16.202], [9.076, 7.854, 18.024], [7.217, 2.207, 19.9], [2.045, 8.793, 21.734], [5.507, 6.08, 19.386], [0.701, 7.74, 15.679], [7.291, 3.867, 23.566], [3.667, 8.393, 15.992], [3.787, 3.864, 23.568], [0.294, 7.677, 22.014], [5.539, 5.015, 23.132], [9.039, 3.534, 21.751], [10.569, 10.182, 19.112], [3.796, 9.103, 23.552], [9.044, -0.248, 23.14], [0.458, 8.592, 17.605], [5.538, 3.535, 21.756], [0.293, 3.867, 23.561], [7.293, 7.673, 22.018], [3.799, 3.355, 18.282], [0.29, 6.307, 23.486], [5.536, 6.262, 21.54], [3.819, 2.106, 19.933], [9.114, 6.419, 19.474], [5.548, 8.791, 21.737], [2.043, 6.266, 21.536], [2.097, 4.403, 17.65], [7.256, 7.464, 19.888], [7.288, 1.049, 23.524], [0.295, 9.104, 23.552], [0.293, 1.048, 23.513], [8.87, 0.861, 19.334], [3.795, 7.674, 22.016], [7.288, 6.307, 23.495], [7.177, 3.412, 18.155], [2.142, 9.875, 17.677], [0.564, 2.749, 16.268], [1.004, 5.287, 14.827], [9.035, 6.263, 21.537], [7.297, 9.104, 23.557], [7.257, 10.092, 19.807], [3.829, 7.414, 19.798], [3.736, 10.054, 19.645], [2.042, 5.015, 23.125], [8.009, 0.189, 17.558], [7.288, 2.42, 22.049], [0.348, 2.109, 19.921], [7.206, 8.802, 18.151], [9.04, 5.014, 23.127], [3.77, 4.887, 19.626], [10.422, 10.144, 16.252], [5.546, -0.248, 23.141], [2.046, 1.01, 21.561], [0.427, 3.264, 18.228], [9.043, 8.792, 21.735], [2.046, -0.247, 23.138], [6.187, 6.309, 15.243], [1.941, 0.554, 19.513], [3.86, 8.638, 18.069], [2.136, 7.27, 17.734], [5.569, 2.058, 18.016], [4.373, 5.403, 11.92], [9.893, 5.987, 14.178], [8.879, 9.973, 14.922], [2.504, 7.104, 15.439], [10.548, 7.018, 12.698], [5.097, 0.356, 15.106], [10.513, 5.032, 19.055], [9.022, 2.59, 18.094], [2.866, 3.568, 13.172], [5.44, 4.644, 17.82], [7.6, 2.937, 13.985], [7.852, 1.118, 14.88], [2.106, 1.879, 18.035], [5.345, 4.576, 15.684], [10.208, 8.67, 10.666], [8.321, 2.2, 12.377], [5.602, 7.448, 17.926], [2.042, 6.05, 19.382], [6.432, 1.007, 16.356], [8.808, 6.305, 15.735], [1.449, 0.841, 16.261]]}, "run_times": ["melt and quench of 2 cells with the learned potential PET-MAD, 64 runs (166 atoms): 2,144 to 5,477 s each on 4 vCPUs (AMD EPYC, Intel Xeon).", "r²SCAN relaxation, 127 runs (166 atoms): 121 to 1,001 s each on 16 vCPUs (AMD EPYC, Intel Xeon).", "HSE06 single point, 4 runs (166 atoms): 422 to 528 s each on 16 vCPUs (AMD EPYC)."]}